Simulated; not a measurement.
{"formula": "Rb3K5Cl8", "space_group": "R-3m", "property": "relaxed structure and formation energy", "method": {"name": "r²SCAN+rVV10", "program": "dft"}, "notes": ["A learned potential took the relaxation's first steps, and DFT finished it. No distortion of lower symmetry was looked for, except any that an order of spins or orbitals brings, so the crystal may be unstable against one.", "The hull is built from a list of measured and predicted phases of these elements, in the same method. Most of those were relaxed by a learned potential and then loosely by DFT, which in a few left the potential's cell as it was.", "A label such as K1 counts that element's sites, in the structure's order.", "The formation energy is relative to bcc Rb, bcc K and Cl₂ molecules.", "Our list of phases has no other structure of this formula, so none was compared.", "The gap of a halide in r²SCAN+rVV10 is typically 25 to 35% too narrow, by our tests."], "structure": {"cell": {"a": 8.981, "c": 22.029}, "sites": [["Rb", "9d", 0.5, 0, 0.5], ["K", "3a", 0, 0, 0], ["K", "3b", 0, 0, 0.5], ["K", "9e", 0.5, 0, 0], ["Cl", "6c", 0, 0, 0.2547], ["Cl", "18h", 0.1637, 0.8363, 0.5864]], "relaxed_in": "r²SCAN+rVV10", "before_relaxation": {"source": "a calculated one from the Alexandria database", "space_group": "R-3m", "cell": {"a": 9.186, "c": 22.501}, "sites": [["Rb", "9d", 0.5, 0, 0.5], ["K", "3a", 0, 0, 0], ["K", "3b", 0, 0, 0.5], ["K", "9e", 0.5, 0, 0], ["Cl", "6c", 0, 0, 0.2542], ["Cl", "18h", 0.1641, 0.8359, 0.5859]]}}, "values": {"formation_energy_eV_per_atom": -2.28, "energy_above_hull_meV_per_atom": 6, "cohesive_energy_eV_per_atom": 3.38, "band_gap_eV": 5.67, "gap_is_direct": true, "least_direct_gap_eV": 5.67, "density_g_per_cm3": 2.38, "volume_Å3_per_atom": 32.06, "magnetic_order": "none", "dimensions_of_bonding": 3, "is_polar": false, "nearest_neighbours_Å": {"K–Cl": 3.12, "Rb–Cl": 3.24}, "neighbours": {"Rb": "6 Cl at 3.24 Å [RbCl₆ octahedron]", "K1": "6 Cl at 3.18 Å [KCl₆ octahedron]", "K2": "6 Cl at 3.18 Å [KCl₆ octahedron]", "K3": "6 Cl at 3.12 Å [KCl₆ octahedron]", "Cl1": "3 K at 3.12 Å and 3 Rb at 3.24 Å", "Cl2": "4 K (2 at 3.12 and 2 at 3.18 Å) and 2 Rb at 3.24 Å"}, "lowest_mixture_of_other_formulas": [{"formula": "KCl", "space_group": "Fm-3m", "share_of_atoms": 0.625, "formation_energy_eV_per_atom": -2.288, "structure_is_from": "the Materials Project"}, {"formula": "RbCl", "space_group": "Pm-3m", "share_of_atoms": 0.375, "formation_energy_eV_per_atom": -2.282, "structure_is_from": "the Materials Project"}], "energy_above_that_mixture_meV_per_atom": 6}, "notes_on_the_results": {"notes": ["The RbCl in the mixture lies 5 meV per atom below its usual form, which is in space group Fm-3m (COD 9009736).", "The relaxed crystal is itself among the listed phases, one from Alexandria.", "No moments survive from a start with parallel spins.", "The band gap is direct, at Γ."], "on_the_method": {"known_error": "On compounds with a large volume per atom in our tests, it missed measured formation enthalpies by 0.06 eV per atom and volumes by 1.7% on average. Its competing phases and elements may have used any of our builds. Put on one zero, their energies agreed within 0.13 meV per atom in nine of ten, but about one magnetic run in fifty ended in another state."}}, "run_times": {"relaxation_and_ground_state": ["The learned potential PET-MAD, first guess at the structure, which DFT may not use (16 atoms): 9 s on 4 vCPUs (Intel Xeon).", "r²SCAN+rVV10 single point (16 atoms, 16 k-points, spin-polarised): 9 s on 4 vCPUs (AMD EPYC).", "r²SCAN+rVV10 single point (16 atoms, 108 k-points): 5 s on 16 vCPUs (AMD EPYC).", "r²SCAN+rVV10 relaxation (16 atoms, 16 k-points, 4 steps): 14 s on 4 vCPUs (AMD EPYC).", "r²SCAN+rVV10 single point with band energies (16 atoms, 16 k-points, bands at 35 k-points): 6 s on 16 vCPUs (AMD EPYC).", "r²SCAN+rVV10 single point with band energies (16 atoms, 16 k-points, bands at 3 k-points): 7 s on 4 vCPUs (AMD EPYC).", "Together these used 5.5 vCPU-minutes."]}}